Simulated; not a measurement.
{"formula": "HgZnSe2", "space_group": "Pmn2_1", "property": "lattice thermal conductivity", "of": {"temperature_K": 600}, "method": {"name": "the phonons' Boltzmann equation with three-phonon, four-phonon and isotope scattering, and wave-like tunnelling between branches, on forces from r²SCAN+rVV10", "program": "The DFT code, phono3py 4.13 and FourPhonon 1.3, with our own scripts for the force constants", "known_error": "In our tests near 300 K, some in PBEsol, crystals that were too anharmonic for this method or had imaginary modes came out at 0.3 to 4 times the measured value."}, "notes": ["Hg and Zn are ordered here on sites with like surroundings, over which a real sample may mix them at random. The conductivity is the ordered model's. Scattering by disorder is left out, so the disordered alloy's may be several times lower, above all where it mixes unlike masses.", "An element's sites are numbered in the order in which the structure lists them.", "Wavevectors q are in the reciprocal axes of the conventional cell.", "The values leave out spin–orbit coupling."], "caution": "Some of these results are doubtful; see the notes after them.", "structure": {"cell": {"a": 4.133, "b": 8.349, "c": 5.893}, "sites": [["Hg", "2a", 0, 0.1431, 0], ["Zn", "2a", 0, 0.6184, 0.0017], ["Se", "2a", 0, 0.3952, 0.7301], ["Se", "2a", 0, 0.864, 0.7813]], "relaxed_in": "r²SCAN+rVV10", "starting_structure": "a calculated one from the Alexandria database"}, "values": {"conductivity_W_per_m_K": null}, "ground_state": {"method": "r²SCAN+rVV10", "program": "dft", "energy_above_hull_meV_per_atom": 24, "magnetic_order": "none"}, "notes_on_the_results": {"notes": ["The conductivity isn't settled, since in displacements as large as thermal motion's at 600 K the cubic forces are 34.0% of the harmonic ones, and we trust force constants of the lattice at rest only up to 30%. The fitted force constants give no imaginary phonon.", "Its phonons' widths are on average 14.9% of their frequencies, where we trust this perturbation theory only up to 8%. Without four-phonon scattering, whose calculated rates are unsure once they are so high, the mean width would be 6.6%. The solution itself came to 0.41 W/(m K), as a mean over directions. That and the figures below may be far off, and count as no values. In our tests, crystals that were too anharmonic mostly came out at 0.4 to 0.9 times their measured conductivities, but CuI at 4 times. The force constants were fitted to the forces in 178 randomly displaced supercells, with Born charges found by perturbation theory with r²SCAN.", "By direction, the solution came to 0.54 W/(m K) along a, 0.30 along b and 0.38 along c.", "The heat capacity is 1.61 MJ/(m³ K). In displacements as large as classical thermal motion's, the cubic forces are 34% of the harmonic ones. The strongest bonds set that figure, which says little of a loosely held atom. Over all the modes, most of which carry little heat, the phonons' widths are on average 14.9% of their frequencies, and would be 6.6% without four-phonon scattering. Four-phonon collisions make 51% of the scattering of those that carry the heat.", "Half of the heat is carried by phonons below 59 cm⁻¹, and nine tenths below 106, in a spectrum that reaches 232. Half is carried by free paths of over 2.7 nm, in modes that hold 1.8% of the heat capacity. Half is carried by phonons that are faster than 1.4 km/s, and half by those that live longer than 1.5 ps. These medians follow whichever modes still carry the heat, so more scattering can raise them.", "By frequency, in steps of 20 cm⁻¹ from zero, the shares of the heat are 27, 10, 14, 18, 18, 4, 2, 2 and 1%, with 4% above 180. By branch, counted from the lowest at each wavevector, the first 6 carry 13, 12, 3, 5, 6 and 5%, and the other 18 together 57%.", "These are the 8 modes with the largest shares of the heat on this mesh of 1,155 wavevectors, each with its number of equivalent wavevectors, its frequency, speed and lifetime, and their joint share: branch 2 at q = (0, 0, 1/11), ×2, 10 cm⁻¹, 1.7 km/s, 35 ps, 2.6%; branch 2 at q = (1/15, 0, 0), ×2, 11 cm⁻¹, 2.0 km/s, 22 ps, 2.4%; branch 1 at q = (0, 1/7, 1/11), ×4, 11 cm⁻¹, 1.3 km/s, 26 ps, 2.1%; branch 2 at q = (0, 1/7, 0), ×2, 12 cm⁻¹, 2.0 km/s, 19 ps, 2.1%; branch 1 at q = (0, 0, 1/11), ×2, 8 cm⁻¹, 1.6 km/s, 30 ps, 1.9%; branch 1 at q = (1/15, 1/7, 1/11), ×8, 12 cm⁻¹, 1.2 km/s, 13 ps, 1.6%; branch 1 at q = (1/15, 0, 1/11), ×4, 10 cm⁻¹, 1.4 km/s, 18 ps, 1.6%; branch 2 at q = (1/15, 0, 1/11), ×4, 10 cm⁻¹, 1.4 km/s, 16 ps, 1.3%. The modes nearest Γ also stand for the longer waves that the mesh misses, so their shares, and those of the lowest frequencies, depend on the mesh. The four-phonon rates are sampled at random, so the lifetime and share of a mode that is scattered mostly that way can be far off.", "It would be 109% higher without four-phonon scattering, the same with one isotope of each element, and 1% lower by relaxation times, which treat every collision as resisting the flow. The rise without four-phonon scattering is more than those collisions' share suggests, partly since it rests on modes with little other scattering, which are sampled coarsely. Tunnelling between modes gives 39% of it, or 0.16 W/(m K), which is left out of the shares of the heat above. Our own correction for the longest sound waves, which phono3py's mesh samples poorly, gives 5% of the conductivity. In grains of 100 nm, whose walls scatter every phonon, it is 0.39 W/(m K), or 95% as much. That includes 0.16 W/(m K) of tunnelling, which was calculated again with the walls' scattering added to the modes' widths. Of the heat in those grains, tunnelling aside, half is carried below 63 cm⁻¹ and nine tenths below 109, and the lowest three branches carry 24%. With tunnelling, the conductivity within such a grain is 0.52 W/(m K) along a, 0.28 along b and 0.35 along c. Tunnelling isn't calculated again for the mean values without four-phonon scattering and with one isotope of each element, but is held at 0.16 W/(m K).", "By the fitted force constants, the lowest optical mode at Γ is 15 cm⁻¹, moving the atoms mostly along a, with 85% of its kinetic energy on Hg and 15% on Se (15% on Se2); and the lowest mode of the waves that double the cell, at q = (0, 1/2, 0), is 14 cm⁻¹, moving the atoms mostly along a, with 78% of its kinetic energy on Hg and 20% on Se (16% on Se2). Under 40 cm⁻¹ the fit can be off by tens of cm⁻¹, and can hide a weak instability. A mode can be low because its atoms are heavy, so these shares needn't show which atom is held most loosely.", "At 600 K its phonons are strongly damped. Heat then also shifts their frequencies, which is left out, and can change the value by a third or more.", "Its harmonic spectrum, by frozen waves, leaves it unsettled whether any mode is imaginary.", "The remaining notes are on the crystal's structure and ground state.", "Another structure of this formula, one from Alexandria in space group I-42d, lies 7 meV per atom below the crystal.", "In r²SCAN+rVV10, a gap as narrow as this crystal's is often half the real one, or less."]}, "run_times": {"this_property": ["Drawing of randomly displaced supercells: 1 s on 4 vCPUs (AMD EPYC).", "r²SCAN+rVV10 single point, 182 runs: from 16 s (24 atoms, 36 k-points) to 62 s (40 atoms, 4×4×4 k-mesh) on 16 vCPUs (AMD EPYC), summing to 1.7 h.", "r²SCAN DFPT permittivity and Born charges with their ground state (8 atoms, 210 k-points, further k-points of its own for the field's response): 68 s on 16 vCPUs (AMD EPYC).", "phono3py and FourPhonon, phonon Boltzmann transport with three-phonon scattering and randomly sampled four-phonon processes, after a fit of force constants to given forces (8 atoms, 1,155 three-phonon q-points): 2.7 min on 16 vCPUs (AMD EPYC).", "Together these used 28 vCPU-hours."]}}